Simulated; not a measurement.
{"formula": "V2Mn", "space_group": "Cmcm", "property": "magnetic ground state among collinear orders", "method": {"name": "r²SCAN", "program": "dft", "known_error": "On metals of V to Ni other than oxides and halides in our tests, it told rightly whether a magnet has a net moment or is an antiferromagnet in 82 of 96, made strong magnets' net moments 14% too large on average, and gave moments to 13 of 22 that have no magnetic order. Its competing phases and elements may have used any of our builds. Put on one zero, their energies agreed within 0.13 meV per atom in nine of ten, but about one magnetic run in fifty ended in another state."}, "notes": ["The moments are spins alone, and a site's is that within a sphere whose radius is about 0.4 of its atom's shortest bond.", "A label such as V1 counts that element's sites, in the structure's order.", "Moments that are too large can reverse the polarisation's sign, as they do in iron.", "In our tests r²SCAN made most magnetic metals' net moments too large, a few by over half. A weak moment can be several times too large, and even a large one may not be real."], "caution": "Some of these results are doubtful; see the notes after them.", "values": {"magnetic_order": "ferrimagnetic", "kind_of_order_is_decided_in_this_method": false, "net_moment_μB_per_formula_unit": 0.11, "magnetisation_T": 0.035, "site_moments_μB": {"V1": 1.29, "V2": 0.3, "Mn": -1.83}, "spin_polarisation_at_fermi_level_percent": -1, "list_of_orders": [{"order": "the ground state's order (spins opposed in all of the Mn–V1 pairs at 2.51 Å and none of the V2–V2 pairs at 2.51 Å)", "energy_meV_per_magnetic_atom": 0}, {"order": "spins opposed in all of the Mn–V1 pairs at 2.51 Å and all of the V2–V2 pairs at 2.51 Å (0.8 to 1.2 μB on V)", "energy_meV_per_magnetic_atom": 3.4}, {"order": "no moments", "energy_meV_per_magnetic_atom": 47}]}, "structure": {"cell": {"a": 2.92, "b": 12.689, "c": 4.078}, "sites": [["V", "4c", 0, 0.0818, 0.25], ["V", "4c", 0, 0.7525, 0.25], ["Mn", "4c", 0, 0.4185, 0.25]], "relaxed_in": "r²SCAN", "starting_structure": "a calculated one from the Alexandria database"}, "ground_state": {"method": "r²SCAN", "program": "dft", "energy_above_hull_meV_per_atom": 14}, "notes_on_the_results": {"notes": ["Another order lies about as low in the rougher runs, and the net moment is small, so the kind of order isn't decided.", "By their coarse meshes of k-points, the list's energies can be several meV off.", "The polarisation is averaged over about 0.1 eV, and is negative since it favours the minority spin.", "Spins are opposed in all of the Mn–V1 pairs at 2.51 Å and in all at 2.53 Å.", "This is the lowest state found from 50 collinear starts. The list's distances and energies, per magnetic atom, are from rougher runs with fewer k-points, on the structure relaxed from parallel spins. Some spins of a parallel start turned over by themselves, so there is no relaxed parallel state to compare with. The atoms that count as magnetic here are half of the V and all of the Mn."]}}